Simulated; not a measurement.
{"formula": "Ca5Si2O8(CO3)", "space_group": "P2_1/c", "property": "point defect", "of": {"defect": "interstitial Ca"}, "method": {"name": "HSE06 supercell at one k-point, with the atoms held where r²SCAN left them after a search in PBEsol, and corrected for its size", "program": "VASP 6.6.1, with our DFT code for the band gap and the permittivities, and pydefect 0.10.1 for the correction"}, "notes": ["Charges from +2 to 0 were calculated, in a supercell of 152 atoms whose images lie 12.4 Å apart. There, at one mean-value k-point, away from Γ, VASP relaxed seven defect structures with PBEsol, and then, with r²SCAN, the best at each charge that the defect held. A relaxation stops, often at its first step in the second functional, once it is predicted to gain under 4 meV more in the first or 8 meV in the second, and that gain is counted. One that runs out of steps may have up to 50 meV left. The size correction (after Kumagai and Oba) uses a static permittivity of 8.6 to 11.8 by axis.", "Only its likeliest places were calculated, so a lower one may have been missed. Only the nearest neighbours are listed, so longer bonds may be left out.", "The remaining notes are on the crystal's structure and ground state.", "The gap in r²SCAN is typically 20 to 30% too narrow, by our tests."], "caution": "Some of these results are doubtful; see the notes after them.", "structure": {"cell": {"a": 14.145, "b": 6.687, "c": 10.456, "beta": 101.35}, "sites": [["Ca", "4e", 0.0445, 0.0608, 0.2602], ["Ca", "4e", 0.111, 0.7418, 0.0323], ["Ca", "4e", 0.3262, 0.0082, 0.1333], ["Ca", "4e", 0.3308, 0.0086, 0.5458], ["Ca", "4e", 0.4264, 0.6599, 0.3595], ["Si", "4e", 0.1044, 0.2497, 0.0266], ["Si", "4e", 0.4434, 0.223, 0.3666], ["C", "4e", 0.2196, 0.6994, 0.3114], ["O", "4e", 0.0305, 0.1617, 0.8991], ["O", "4e", 0.0337, 0.1523, 0.6162], ["O", "4e", 0.1288, 0.7181, 0.2924], ["O", "4e", 0.1653, 0.0686, 0.1095], ["O", "4e", 0.17, 0.0766, 0.4769], ["O", "4e", 0.2638, 0.6974, 0.2141], ["O", "4e", 0.2703, 0.688, 0.4289], ["O", "4e", 0.3887, 0.1667, 0.7349], ["O", "4e", 0.4031, 0.505, 0.8607], ["O", "4e", 0.418, 0.1641, 0.9948], ["O", "4e", 0.4406, 0.7415, 0.1265]], "relaxed_in": "r²SCAN", "starting_structure": "a measured one from the Crystallography Open Database"}, "values": {"host_band_gap_eV": 6.39, "stable_charges": [2, 1, 0], "further_charges_may_be_stable": true, "transition_levels": [{"charges": "+2/+1", "above_valence_band_eV": 4.17, "below_conduction_band_eV": 2.22}, {"charges": "+1/0", "above_valence_band_eV": 4.21, "below_conduction_band_eV": 2.19}]}, "ground_state": {"method": "r²SCAN", "program": "our DFT code", "energy_above_hull_meV_per_atom": 0, "magnetic_order": "none"}, "notes_on_the_results": {"notes": ["VASP then ran HSE06 on three of the defect's structures and on the perfect cell, with the atoms held. Those are the states that were stable in r²SCAN or might become so, and the hybrid hasn't tested any other charge. The valence-band top is the perfect cell's highest level, moved by r²SCAN's step from its k-point to the true top, and the gap of 6.4 eV is HSE06's by our DFT code.", "As the Fermi level rises through the gap, the defect's charge goes from +2 to +1, then 0. (+2/+1) lies 4.17 eV above the valence-band top and 2.22 eV below the conduction-band bottom. (+1/0) lies 4.21 eV above the valence-band top and 2.19 eV below the conduction-band bottom. No negative state was found to be stable in the gap.", "Counting from the valence-band top, the study from r²SCAN's energies, in the same gap, has (+2/+1) at 3.96 eV; (+1/0) at 4.09 eV.", "At a charge of +2, it has 8 O at 2.38 to 2.83 Å, 1 C at 2.57 Å and 1 Si at 2.89 Å. At a charge of +1, with one unpaired electron and 57% of the atoms' spin on one C, it has 8 O at 2.50 to 2.69 Å, 1 C at 2.54 Å and 2 Si at 2.96 to 3.05 Å. At a charge of 0, it has 8 O at 2.37 to 2.80 Å and 1 C at 2.60 Å.", "No run was made at a negative charge, since the search stops where PBEsol shows no level of the defect's own for more electrons, so such a state isn't ruled out.", "The charge +1 is stable by only 0.02 eV, which is within this method's error, so it may not be stable at all. HSE06 often makes so wide a gap too narrow, by a few tenths of an eV or, in the widest, by over 2 eV, so levels may lie further from one edge or both than is given, and one just inside the true gap may be missed."], "on_the_method": {"known_error": "This sort of defect wasn't checked systematically, but donors' levels deeper than 0.1 eV were 0.3 eV from measured ones on average, and anion vacancies' 0.5 eV."}}, "run_times": {"this_property": ["Our DFT code, r²SCAN single point (76 atoms, 12 k-points): 11 s on 16 vCPUs (AMD EPYC).", "Our DFT code, HSE06 single point with band energies (76 atoms, 9 k-points, bands at 1 k-point): 6.3 min on 32 vCPUs (AMD EPYC).", "Our DFT code, r²SCAN single point with band energies (76 atoms, 30 k-points, bands at 4 k-points): 28 s on 16 vCPUs (AMD EPYC).", "Our DFT code, r²SCAN DFPT Γ-point phonons, permittivity and Born charges with their ground state (76 atoms, 12 k-points, further k-points of its own for the field's response): 6.1 min on 16 vCPUs (AMD EPYC).", "pydefect, finite-size charge corrections, 9 runs: 2 to 3 s each on 4 vCPUs, summing to 23 s.", "Its runs, timed or not, include those on the perfect crystal, and the semilocal search for the defect's structures."]}}